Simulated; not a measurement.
{"formula": "NiV2S4", "space_group": "Fd-3m", "property": "optical response and colour of a metal", "method": {"name": "r²SCAN", "program": "dft", "known_error": "In our tests on 21 metals, its reflectance near 633 nm missed the measured one by 4 percentage points in the median, but by 19 to 28 in copper, TiN and AuAl₂, and in an earlier test by 38 in VN."}, "notes": ["The spectrum is that of independent particles, without local fields or spin–orbit coupling. The free electrons' damping isn't calculated, but taken as 0.1 eV. The transitions between bands are smeared by 0.1 eV, and their lifetimes, which would smooth peaks and dips, are left out.", "A reflectance is a flat surface's at normal incidence, and the colour is that of its mirror reflection in daylight. They and ε are means over polarisations. The film is free-standing and has that mean ε, and the sunlight is AM1.5G. The sphere is far smaller than the wavelength, and a value for a range is a mean over photon energy. The dip is the lowest clear local minimum from 390 to 750 nm, and its place is only rough.", "These are the figures of the magnetic order that is given, and can change much with that order. The plasma energy and colour can be far off if the moments are false.", "The lowest plasmon is taken as the first energy at which ε₁ rises through zero with an ε₂ under 2, or under 5 if that zero is sharp. The strongest peak of energy loss can lie far higher. Over 8 eV ε₁ often grazes zero, so the plasmon can be many eV wide, and another zero could have counted. Its energy hasn't been tested against measurement.", "The remaining notes are on the crystal's structure and ground state.", "Without a U, r²SCAN can turn an insulating sulfide or selenide with moments into a metal, as r²SCAN did GaV₄S₈ in our tests, though most such metals had no gap in HSE06 either.", "r²SCAN can give a metal moments that are too large, or that the real one lacks, and can choose the wrong order."], "caution": "The crystal's structure or ground state is in some doubt; see the notes after the results.", "values": {"unscreened_plasma_energy_of_free_electrons_eV": 1.52, "lowest_plasmon_eV": 21.39, "interband_onset_eV": null, "reflectance_percent": {"450 nm": 35, "550 nm": 34, "633 nm": 34, "650 nm": 33}, "permittivity_at_633_nm": {"ε1": 7.0, "ε2": 8.8}, "dip_in_reflectance": {"wavelength_nm": 520, "reflectance_percent": 31}, "interband_ε2": {"0.5 eV": 41, "0.75 eV": 17, "1 eV": 12, "1.25 eV": 11, "1.5 eV": 7.0, "2 eV": 9.1, "3 eV": 9.8, "5 eV": 7.8}, "colour_CIELAB": {"L*": 65, "a*": 3, "b*": -2, "C*": 3}, "sunlight_absorbed_by_an_opaque_piece_percent": 61, "daylight_through_a_10_nm_film_percent": 44, "absorption_of_a_small_sphere_in_water_um2_per_um3": {"400 to 700 nm": 14, "700 to 1350 nm": 9.9}, "mean_interband_ε2_from_800_to_2500_nm": 15}, "structure": {"origin_choice": 2, "cell": {"a": 9.775}, "sites": [["Ni", "8a", 0.125, 0.125, 0.125], ["V", "16d", 0.5, 0.5, 0.5], ["S", "32e", 0.254, 0.254, 0.254]], "relaxed_in": "r²SCAN", "starting_structure": "a calculated one from the Alexandria database"}, "ground_state": {"method": "r²SCAN", "program": "dft", "energy_above_hull_meV_per_atom": 35, "magnetic_order": "ferrimagnetic"}, "notes_on_the_results": {"notes": ["The mean ε₁ first rises through zero at 1.07 eV, but with an ε₂ of 11 that is too damped to count as a plasmon. The lowest zero that is sharp, or has little loss, is the plasmon at 21.39 eV.", "Up to 8 eV, the mean ε₂ of the transitions between bands has local peaks of 9.8 at 2.6 eV and 6.4 at 6.2 eV. It is already over 1 at 0.3 eV, the lowest energy that is looked at, so no onset is given. A clear window, in which it stays under 1 just above the plasmon, is looked for only where the plasmon lies under 5 eV.", "Between 0.5 and 5 eV, a small sphere of it in water absorbs with its most prominent peak at 1.41 eV, where its cross-section for each volume is 13 μm² per μm³ and ε is 2.1 + 8.3i. By 5 eV that cross-section has risen further, to 58. The sphere's plasmon needs ε₁ near −3.5 and a small ε₂.", "The remaining notes are on the crystal's structure and ground state.", "Another structure of this formula, one from the Materials Project in space group C2/m, lies 26 meV per atom below the crystal."]}, "run_times": {"this_property": ["r²SCAN single point with independent-particle optics (14 atoms, 7×7×7 k-mesh, 171 bands, k·p interpolation between the k-points, spin-polarised): 78 s on 4 vCPUs (AMD EPYC)."]}}